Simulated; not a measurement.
{"subject": "Diffusion of one Bi adatom on Ti(0001)", "series": ["Adatoms on Ti(0001), in which the adatom changes", "Bi adatoms on metals' close-packed faces, in which the substrate's metal changes"], "substrate": "The cell has Ti₆₄ and one adatom, in 11.60 × 11.60 Å at 60°, and is 22.2 Å high. It was cut from the hcp crystal (a = 2.901 Å in PBEsol, and r²SCAN+rVV10's c/a of 1.580), with close-packed rows along x, and its lowest 32 atoms are held. In PBEsol the slab's moments of over 0.3 μB are all parallel. The clean slab was relaxed in each semilocal method, also from one random shake, which found nothing lower by over 0.02 eV. No other reconstruction was tried, whatever the real face does.", "method": {"PBEsol": "Plane-wave PAW in the DFT code, with a cutoff of 420 eV (the middle of a smooth one), 3 × 3 k-points centred on Γ, Gaussian smearing of 0.15 eV extrapolated to zero, and a dipole correction. Spin is collinear, with a free moment. Each site and saddle is converged to 0.03 eV/Å on DFT's own forces, and each saddle's DFT curvature along its path is negative or nearly zero, unless a doubt says otherwise. Forces had an SCF tolerance of 1e-6 eV an atom, which is looser than the default. Each energy had the default, and the program's search for lower electronic states. In a magnetic slab that search keeps the order of the slab's moments.", "r²SCAN+rVV10": "Converged in the same way at its own lattice constant (+0.9%), with a cutoff of 450 eV. Its points began at PBEsol's, and it had no search of its own for other sites or paths.", "RPBE": "Converged in the same way at its own lattice constant (+2.3%), with a cutoff of 420 eV. PBEsol's points didn't give its barriers, so it had a search of its own, from those paths.", "search": "The learned potential PET-MAD-S v1.6.0 and then PET-OMAD-S v1.0.0, corrected to this case's 21 PBEsol points, proposed the structures. From 6 unlike places it found 1 site and traced 2 paths between sites, and 4 exchanges with one surface atom, of which DFT followed the lowest if it came within about 0.6 eV of the hops. Every energy here is DFT's, but which sites a saddle joins, and the stability of each point in other directions, rest on that corrected potential. An exchange that DFT didn't follow can still end far below the adatom's lowest site.", "left_out": "The energies have no zero-point or thermal part, and no spin–orbit coupling. The cell is neutral, and the surface has no defects but those named."}, "known_errors": ["Against 87 measured barriers on flat faces, mostly of metals, r²SCAN+rVV10's median error is 26% (0.08 eV), more often too high than too low, which misses our mark of 20%. Between cases that share an adatom or a substrate and differ by over 0.1 eV, it has the right order in 169 of 186 pairs, with a mean error of 47% of the mean difference. The measurements have errors too, and those of different laboratories sometimes differ severalfold. On the 67 that all three have, the median errors are 25% in r²SCAN+rVV10, 26% in PBEsol and 19% in RPBE.", "Against 26 measured adsorption energies of metal atoms, nearly all on metals, r²SCAN+rVV10's median error is 26% (0.53 eV; always guessing the measured median gives 15%), and it binds too strongly in 21. That misses our mark of 10%.", "A harder search from other starts, begun on another potential, was made for 24 random cases of this sort. It changed none of 31 barriers by over 0.03 eV, and 2 more had a value in only one of the searches. Rearranged structures are only met by chance, and it met one over 0.1 eV below the usual search's lowest in 1 of those cases. In one its lowest site was 1.6 eV (20%) higher.", "In 15 random cases on flat metals, two more layers with a finer k-mesh and more vacuum changed barriers by a mean of 0.01 eV (2% of their mean size) and at most 0.03 eV, and adsorption energies by a mean of 0.04 eV (1% or less of their mean size) and at most 0.14 eV. In 1 case the larger cell gave no barrier. In one more the two cells' lowest sites were unlike structures, 2.8 eV apart.", "In 11 random cases on flat metals, a wider cell changed barriers by a mean of 0.01 eV (3% of their mean size) and at most 0.07 eV, and adsorption energies by a mean of 0.04 eV (1% of their mean size) and at most 0.11 eV. In one more the two cells' lowest sites were unlike structures, 1.1 eV apart."], "meanings": "An adsorption energy is from the clean slab and the free atom, and is negative where the atom binds. A barrier for hopping is the highest saddle on the lowest route that was found from the adatom's lowest site to a copy of it, less that site's energy. A structure counts as rearranged, and not as a site, if an atom of the slab has left its place, or if the adatom lies over 2 Å below where it would touch the slab from above (by covalent radii).", "doubts": ["Some of these results are doubtful; see the notes after them."], "energies_eV": {"barrier for hopping, in the easiest direction": {"PBEsol": 0.038, "r²SCAN+rVV10": 0.049, "RPBE": 0.05}, "adsorption energy": {"PBEsol": -4.473, "r²SCAN+rVV10": -4.084, "RPBE": -3.634}}, "agreement_between_methods": ["The barrier for hopping spans 0.012 eV among these 3 methods, or 26% of their mean size.", "The adsorption energy spans 0.839 eV among these 3 methods, or 21% of their mean size.", "They agree on the sign of each energy that more than one of them gives."], "rates_per_second": {"about": "At 25, 100, 250 and 400 °C, for crossing one copy of that saddle from the site that its barrier counts from, by transition-state theory with no tunnelling or recrossing. Every method takes PBEsol's prefactors, which treat the adatom alone, on a held slab, as a quantum harmonic oscillator. The prefactors haven't been checked against measurements, and an error of 0.1 eV in a barrier changes a rate 49-fold at 25 °C and 5.6-fold at 400 °C.", "hopping, in the easiest direction": {"prefactor": "1.1e12, 1.1e12, 1.1e12, 1.1e12 (from vibrations of 1.0, 1.4 and 3.1 THz at the site, and 1.2 and 3.3 THz across the saddle)", "note": "The barrier is under 3 kT from 25 °C in PBEsol, r²SCAN+rVV10 and RPBE. The motion is then no longer by separate hops, and the rate is only a scale.", "PBEsol": "2.5e11, 3.4e11, 4.8e11, 5.8e11", "r²SCAN+rVV10": "1.7e11, 2.4e11, 3.8e11, 4.8e11", "RPBE": "1.6e11, 2.4e11, 3.7e11, 4.7e11", "fastest_over_slowest": "1.6, 1.5, 1.3, 1.2"}}, "routes_in_PBEsol": {"barrier for hopping, in the easiest direction": "Routes of this height span the whole plane. On the corrected potential one of them has 2 moves, of 1.0 and 1.9 Å, and advances by (1.5, -2.5) Å."}, "sites_and_saddles_in_PBEsol": {"lowest site": {"place": "0.3 Å from a bridge", "nearest_neighbours_A": "1 Ti at 2.78, 1 Ti at 2.85, 1 Ti at 3.00, 1 Ti at 3.28", "height_over_the_clean_slab's_outermost_atom_A": 2.13, "most_displaced_atom_of_the_slab": "Ti, by 0.28 Å", "adatom's_Hirshfeld_moment_muB_along_the_top_layer's": 0.01, "change_in_the_work_function_eV": 0.0, "atoms_around_the_adatom_A": "Bi 0.00 0.00 0.00; Ti -0.42 -1.41 -2.36; Ti 1.14 1.34 -2.25; Ti -1.78 1.23 -2.09; Ti 2.35 -1.16 -1.96; Ti -3.21 -1.21 -2.02"}, "saddle of the hop": {"energy_over_the_lowest_site_eV": 0.038, "place": "0.5 Å from an hcp hollow (above an atom of the second layer)", "nearest_neighbours_A": "1 Ti at 2.74, 1 Ti at 2.93, 1 Ti at 2.94", "height_over_the_clean_slab's_outermost_atom_A": 2.23, "most_displaced_atom_of_the_slab": "Ti, by 0.23 Å", "adatom's_Hirshfeld_moment_muB_along_the_top_layer's": 0.0, "change_in_the_work_function_eV": -0.01, "adatom's_rough_share_of_the_motion_along_the_path": 0.77, "atoms_around_the_adatom_A": "Bi 0.00 0.00 0.00; Ti -1.06 -0.59 -2.46; Ti 1.85 -0.53 -2.21; Ti 0.44 1.90 -2.20; Ti 0.37 -3.05 -2.13; Ti -2.48 1.89 -2.14"}}, "in_the_other_searches": {"RPBE": {"lowest site": {"place": "0.2 Å from an hcp hollow (above an atom of the second layer)", "nearest_neighbours_A": "1 Ti at 2.85, 1 Ti at 2.92, 1 Ti at 2.96", "size_of_the_adatom's_moment_muB": 0.05}, "saddle of the easiest hop": {"place": "0.4 Å from an fcc hollow (above no atom of the second layer)", "nearest_neighbours_A": "1 Ti at 2.83, 1 Ti at 2.95, 1 Ti at 3.00", "size_of_the_adatom's_moment_muB": 0.05}}}, "clean_surface": {"work_function_eV": {"PBEsol": 4.47, "r²SCAN+rVV10": 4.04, "RPBE": 4.0}, "top_layer's_d_band_centre_from_the_Fermi_level_eV": {"PBEsol": {"Ti": 1.05}}, "largest_Hirshfeld_moment_of_an_atom_muB": {"PBEsol": 0.77, "r²SCAN+rVV10": 1.68, "RPBE": 1.19}}, "free_atom": {"moment_muB": {"PBEsol": 3.0, "r²SCAN+rVV10": 3.0, "RPBE": 3.0}}, "notes_on_the_results": {"doubts": ["At the saddle of the hop the curvature along the estimated path is +0.19 eV/Å² in PBEsol, so it may be a shallow dip beside a slightly higher saddle.", "For the lowest site, saddle of the hop and clean slab, the program warned in PBEsol that it couldn't confirm the electronic state as the lowest."]}, "run_times": ["r²SCAN+rVV10 relaxation of a bulk metal in the DFT code (2 atoms): 12 s on 8 vCPUs (AMD EPYC).", "r²SCAN+rVV10 relaxation of a clean slab (64 atoms): 1,138 s on 16 vCPUs (AMD EPYC).", "PBEsol relaxation of a bulk metal in the DFT code (2 atoms): 9 s on 8 vCPUs (AMD EPYC).", "PBEsol relaxation of a clean slab, 2 runs (64 atoms): 132 to 874 s each on 16 vCPUs (AMD EPYC).", "search for sites and paths on the learned potential PET-MAD-S v1.6.0 (65 atoms): 203 s on 8 vCPUs (AMD EPYC).", "PBEsol single points that steer the search in the DFT code, 3 runs (65 atoms): 133 to 232 s each on 16 vCPUs (AMD EPYC, Intel Xeon).", "search for sites and paths on the learned potential PET-OMAD-S v1.0.0, corrected to the DFT points so far, 6 runs (65 atoms): 97 to 455 s each on 8 vCPUs (AMD EPYC, Intel Xeon).", "PBEsol points that settle a minimum, and its search for lower states, in the DFT code (65 atoms): 1,873 s on 16 vCPUs (Intel Xeon).", "PBEsol points that settle a saddle, and its search for lower states, in the DFT code, 2 runs (65 atoms): 1,803 to 3,759 s each on 16 vCPUs (Intel Xeon).", "PBEsol single point of a clean slab, with the search for lower states, in the DFT code (64 atoms): 888 s on 16 vCPUs (AMD EPYC).", "PBEsol states of a free atom in the DFT code (1 atoms): 13 s on 8 vCPUs (AMD EPYC).", "PBEsol single points for the adatom's vibrations in the DFT code, 2 runs (65 atoms): 481 to 515 s each on 16 vCPUs (AMD EPYC 9755).", "r²SCAN+rVV10 single point of a clean slab, with the search for lower states, in the DFT code (64 atoms): 332 s on 16 vCPUs (AMD EPYC).", "r²SCAN+rVV10 states of a free atom in the DFT code (1 atoms): 44 s on 8 vCPUs (AMD EPYC).", "r²SCAN+rVV10 points that settle a minimum, and its search for lower states, in the DFT code (65 atoms): 1,548 s on 16 vCPUs (Intel Xeon).", "r²SCAN+rVV10 points that settle a saddle, and its search for lower states, in the DFT code, 2 runs (65 atoms): 646 to 761 s each on 16 vCPUs (AMD EPYC).", "RPBE relaxation of a bulk metal in the DFT code (2 atoms): 9 s on 8 vCPUs (AMD EPYC).", "RPBE relaxation of a clean slab, 2 runs (64 atoms): 93 to 278 s each on 16 vCPUs (AMD EPYC).", "RPBE single point of a clean slab, with the search for lower states, in the DFT code (64 atoms): 273 s on 16 vCPUs (AMD EPYC).", "RPBE states of a free atom in the DFT code (1 atoms): 14 s on 8 vCPUs (AMD EPYC).", "RPBE points that settle a minimum, and its search for lower states, in the DFT code (65 atoms): 539 s on 16 vCPUs (AMD EPYC).", "RPBE points that settle a saddle, and its search for lower states, in the DFT code, 3 runs (65 atoms): 279 to 1,648 s each on 16 vCPUs (AMD EPYC, Intel Xeon).", "RPBE single points that steer the search in the DFT code, 2 runs (65 atoms): 260 to 290 s each on 16 vCPUs (AMD EPYC 9755)."]}